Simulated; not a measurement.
{"formula": "BaLa2WO7", "space_group": "P2_1/c", "property": "spontaneous polarisation and its reversal", "method": {"name": "the symmetry of the structure as r²SCAN relaxed it, within 0.03 Å", "program": "dft", "known_error": "A shallow polar well can be lost in this method, as that of SbSI, a real ferroelectric, was in our tests."}, "notes": ["The values leave out spin–orbit coupling.", "The remaining notes are on the crystal's structure and ground state.", "In a wide-gap oxide of Ti, V, Nb, Ta, Mo or W, the gap in r²SCAN is typically 0 to 15% below the measured edge of absorption, by our tests."], "values": {"spontaneous_polarisation_μC_per_cm2": 0}, "structure": {"cell": {"a": 8.906, "b": 5.84, "c": 12.881, "beta": 105.07}, "sites": [["Ba", "4e", 0.0176, 0.0174, 0.3654], ["La", "4e", 0.3042, 0.5127, 0.4162], ["La", "4e", 0.4333, 0.0176, 0.6319], ["W", "4e", 0.2182, 0.0264, 0.1616], ["O", "4e", 0.0045, 0.0263, 0.1572], ["O", "4e", 0.1931, 0.2383, 0.0418], ["O", "4e", 0.2051, 0.7305, 0.5692], ["O", "4e", 0.2423, 0.189, 0.7479], ["O", "4e", 0.2648, 0.6457, 0.7927], ["O", "4e", 0.4425, 0.0471, 0.1784], ["O", "4e", 0.4949, 0.2381, 0.4901]], "relaxed_in": "r²SCAN", "starting_structure": "a calculated one from the Materials Project"}, "ground_state": {"method": "r²SCAN", "program": "dft", "energy_above_hull_meV_per_atom": 0, "magnetic_order": "none"}, "notes_on_the_results": {"notes": ["The polar starting structure relaxes into one that isn't polar, and so has nothing to reverse.", "The remaining notes are on the crystal's structure and ground state.", "The crystal's relaxation began in space group Pc with 44 atoms in the primitive cell, and ended within 0.03 Å of the higher symmetry of space group P2_1/c."]}}